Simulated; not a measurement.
{"formula": "Y3Pt3Al", "space_group": "Cmcm", "property": "optical response and colour of a metal", "method": {"name": "r²SCAN", "program": "dft", "known_error": "In our tests on 21 metals, its reflectance near 633 nm missed the measured one by 4 percentage points in the median, but by 19 to 28 in copper, TiN and AuAl₂, and in an earlier test by 38 in VN."}, "notes": ["The spectrum is that of independent particles, without local fields or spin–orbit coupling. The free electrons' damping isn't calculated, but taken as 0.1 eV. The transitions between bands are smeared by 0.1 eV, and their lifetimes, which would smooth peaks and dips, are left out.", "A reflectance is a flat surface's at normal incidence, and the colour is that of its mirror reflection in daylight. They and ε are means over polarisations. The film is free-standing and has that mean ε, and the sunlight is AM1.5G. The sphere is far smaller than the wavelength, and a value for a range is a mean over photon energy. The dip is the lowest clear local minimum from 390 to 750 nm, and its place is only rough.", "The lowest plasmon is taken as the first energy at which ε₁ rises through zero with an ε₂ under 2, or under 5 if that zero is sharp. The strongest peak of energy loss can lie far higher. Over 8 eV ε₁ often grazes zero, so the plasmon can be many eV wide, and another zero could have counted. Its energy hasn't been tested against measurement."], "structure": {"cell": {"a": 4.001, "b": 10.471, "c": 14.35}, "sites": [["Y", "4c", 0, 0.0149, 0.25], ["Y", "8f", 0, 0.2894, 0.1083], ["Pt", "4c", 0, 0.7388, 0.25], ["Pt", "8f", 0, 0.4248, 0.5884], ["Al", "4a", 0, 0, 0]], "relaxed_in": "r²SCAN", "starting_structure": "a calculated one from the Alexandria database"}, "values": {"unscreened_plasma_energy_of_free_electrons_eV": 3.36, "least_unscreened_plasma_energy_over_polarisations_eV": 2.31, "polarisation_of_plasmon_and_onset": "along a", "lowest_plasmon_eV": 12.8, "interband_onset_eV": null, "reflectance_percent": {"450 nm": 43, "550 nm": 57, "633 nm": 58, "650 nm": 58}, "permittivity_at_633_nm": {"ε1": -5.9, "ε2": 15}, "dip_in_reflectance": {"wavelength_nm": 400, "reflectance_percent": 32}, "interband_ε2": {"0.5 eV": 80, "0.75 eV": 68, "1 eV": 40, "1.25 eV": 26, "1.5 eV": 20, "2 eV": 15, "3 eV": 6.4, "5 eV": 7.3}, "plasmonic_quality_−ε1/ε2_at_633_nm": 0.4, "colour_CIELAB": {"L*": 80, "a*": -4, "b*": 14, "C*": 14}, "sunlight_absorbed_by_an_opaque_piece_percent": 40, "daylight_through_a_10_nm_film_percent": 35, "width_of_hyperbolic_range_eV": 0.0, "absorption_of_a_small_sphere_in_water_um2_per_um3": {"400 to 700 nm": 26, "700 to 1350 nm": 5.5}, "mean_interband_ε2_from_800_to_2500_nm": 45}, "ground_state": {"method": "r²SCAN", "program": "dft", "energy_above_hull_meV_per_atom": 61, "magnetic_order": "none"}, "notes_on_the_results": {"notes": ["The free electrons' plasma energy is 3.36 eV (4.7 along a, 2.3 along b and 2.4 along c). The plasmon is given for light polarised along a, where the crystal conducts best. That polarisation's ε₁ first rises through zero at 3.11 eV, but with an ε₂ of 5.2 that is too damped to count as a plasmon. The lowest zero that is sharp, or has little loss, is the plasmon at 12.80 eV.", "Up to 8 eV, the mean ε₂ of the transitions between bands has a local peak of 9.4 at 4.2 eV. For light polarised along a, the ε₂ of the transitions between bands is already over 1 at 0.3 eV, the lowest energy that is looked at, so no onset is given. A clear window, in which it stays under 1 just above the plasmon, is looked for only where the plasmon lies under 5 eV.", "At 633 nm, by axis, ε is −13 + 15i along a, −1.6 + 16i along b and −3.3 + 14i along c. Depending on the polarisation, it reflects 70% along a, 52% along b and 53% along c, a contrast of 18 points.", "Between 0.5 and 5 eV, a small sphere of it in water absorbs with its most prominent peak at 2.82 eV, where its cross-section for each volume is 42 μm² per μm³ and ε is −3.0 + 4.8i for the polarisation that absorbs most. By 5 eV that cross-section has risen further, to 60. The sphere's plasmon needs ε₁ near −3.5 and a small ε₂.", "From 4.42 eV to 5.90 eV, ε₁ is negative for one polarisation and positive for another, and that is the widest of several such stretches. But to count as hyperbolic it has to be larger in size than ε₂ in both, and no such range is 0.05 eV wide. Within that stretch it comes nearest at 4.97 eV, where ε is 0.99 + 7.5i along a, −0.54 + 7.7i along b and −0.93 + 7.1i along c."]}, "run_times": {"this_property": ["r²SCAN single point with independent-particle optics (14 atoms, 216 k-points, 108-point k-mesh for the optics, 239 bands, k·p interpolation between the k-points): 3.7 min on 4 vCPUs (AMD EPYC)."]}}